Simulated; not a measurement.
{"formula": "Cd3(SeO3)2Cl2", "space_group": "C2/m", "property": "effective masses", "method": {"name": "r²SCAN without spin–orbit coupling or phonons, as the bare bands' conductivity masses, averaged over each edge's carriers at 300 K", "program": "The DFT code and BoltzTraP2 26.3.1", "known_error": "In our tests against HSE06 with spin–orbit coupling, r²SCAN's mean masses were 8% off for the electrons of 12 semiconductors and 13% off for the holes of nine, which were mostly too light."}, "notes": ["A carrier's mass is the harmonic mean over directions.", "The distance to the next band is the least at one k-point, among the states within 0.1 eV of the edge.", "Coordinates of k are in the reciprocal axes of the conventional cell.", "The remaining notes are on the crystal's structure and ground state.", "The gap in r²SCAN is typically 20 to 30% too narrow, by our tests."], "values": {"electron_mass_mₑ": 0.7, "electron_masses_by_direction_mₑ": {"at 8° from [101]": 0.4, "along b": 0.8, "at 9° from [10−1]": 2.0}, "electron_density_of_states_mass_mₑ": 1.1, "effective_density_of_conduction_states_at_300_K_per_cm3": 2.8e+19, "conduction_bottom_at": "Γ", "distance_to_the_next_conduction_band_eV": 0.88, "hole_mass_mₑ": 1.7, "hole_masses_by_direction_mₑ": {"along b": 1.2, "at 12° from a": 1.6, "at 12° from the normal to the ab plane": 3.4}, "hole_density_of_states_mass_mₑ": 3.0, "effective_density_of_valence_states_at_300_K_per_cm3": 1.3e+20, "valence_top_at": "near k = (0, 0.44, 0.02)", "distance_to_the_next_valence_band_eV": 0.2}, "structure": {"cell": {"a": 9.851, "b": 6.902, "c": 7.637, "beta": 119.39}, "sites": [["Cd", "2a", 0, 0, 0], ["Cd", "4i", 0.4718, 0, 0.2271], ["Se", "4i", 0.148, 0, 0.73], ["Cl", "4i", 0.2911, 0, 0.3892], ["O", "4i", 0.3443, 0, 0.8784], ["O", "8j", 0.0861, 0.1796, 0.8298]], "relaxed_in": "r²SCAN", "starting_structure": "a calculated one from the Open Quantum Materials Database"}, "ground_state": {"method": "r²SCAN", "program": "dft", "energy_above_hull_meV_per_atom": 23, "magnetic_order": "none"}, "run_times": {"this_property": ["r²SCAN single point with band energies, 5 runs (13 atoms, 45 k-points): from 10 s (bands at 72 k-points) to 36 s (bands at 320 k-points) on 16 vCPUs (Intel Xeon), summing to 1.9 min.", "r²SCAN single point with band energies (13 atoms, 45 k-points, bands at 2 k-points): 13 s on 4 vCPUs (Intel Xeon).", "BoltzTraP2, band interpolation and Boltzmann transport (13 atoms, 3 bands, 580 irreducible k-points): 5 s on 4 vCPUs (AMD EPYC).", "Together these used 32 vCPU-minutes."]}}